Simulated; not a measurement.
{"formula": "Ba3ZnGe2O8", "space_group": "P-3m1", "property": "electric field gradients and quadrupole couplings", "method": {"name": "r²SCAN", "program": "dft", "known_error": "In our tests on 74 crystals, 83 quadrupole couplings of various elements lay typically 10% from the measured ones, and within 25% four times in five, though small ones can be far off."}, "notes": ["The gradients are for atoms at rest. Vzz is the tensor's principal value of largest size. A coupling is the size of eQVzz/h, for the isotope's tabulated quadrupole moment Q (Stone, IAEA, INDC(NDS)-0833, 2021). A site's number counts its element's sites in the structure's order.", "The remaining notes are on the crystal's structure and ground state.", "The gap in r²SCAN is typically 20 to 30% too narrow, by our tests."], "values": {"sites": {"Ba1": {"Vzz_1e21_V_per_m2": -14.4, "asymmetry": 0.0, "isotope": "137Ba", "quadrupole_coupling_size_MHz": 82.4, "highest_NQR_line_MHz": 41.2}, "Ba2": {"Vzz_1e21_V_per_m2": -1.3, "asymmetry": 0.0, "isotope": "137Ba", "quadrupole_coupling_size_MHz": 7.4, "highest_NQR_line_MHz": 3.7}, "Zn": {"Vzz_1e21_V_per_m2": -1.1, "asymmetry": 0.0, "Vzz_axis": "along c", "isotope": "67Zn", "quadrupole_coupling_size_MHz": 3.24, "highest_NQR_line_MHz": 0.971}, "Ge": {"Vzz_1e21_V_per_m2": -7.17, "asymmetry": 0.0, "isotope": "73Ge", "quadrupole_coupling_size_MHz": 34.0, "highest_NQR_line_MHz": 5.66}, "O1": {"Vzz_1e21_V_per_m2": 8.58, "asymmetry": 0.0, "isotope": "17O", "quadrupole_coupling_size_MHz": 5.31, "highest_NQR_line_MHz": 1.59}, "O2": {"Vzz_1e21_V_per_m2": 9.74, "asymmetry": 0.05, "isotope": "17O", "quadrupole_coupling_size_MHz": 6.03, "highest_NQR_line_MHz": 1.81}}}, "structure": {"cell": {"a": 5.727, "c": 7.393}, "sites": [["Ba", "1a", 0, 0, 0], ["Ba", "2d", "1/3", "2/3", 0.342], ["Zn", "1b", 0, 0, 0.5], ["Ge", "2d", "1/3", "2/3", 0.7744], ["O", "2d", "1/3", "2/3", 0.0066], ["O", "6i", 0.1687, 0.8313, 0.6803]], "relaxed_in": "r²SCAN", "starting_structure": "a calculated one from the Alexandria database"}, "ground_state": {"method": "r²SCAN", "program": "dft", "energy_above_hull_meV_per_atom": 42, "magnetic_order": "none"}, "run_times": {"this_property": ["r²SCAN single point with electric field gradients (14 atoms, 240 k-points): 12 s on 4 vCPUs (AMD EPYC)."]}}